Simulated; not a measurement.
{"formula": "C14H14N2O5", "space_group": "P-1", "property": "orbital make-up of the electronic states", "method": {"name": "r²SCAN+rVV10, with Löwdin's projections of the states", "program": "our DFT code", "known_error": "In our tests on 61 crystals, our DFT code and VASP agreed within 0.05 eV on a centre and 1 point on a share nine times in ten, but another choice of orbitals often changes a share by 10 to 60% of itself, and typically moves a centre by 0.1 eV, or by 0.3 for an early metal's d and 0.7 for a metal's p."}, "notes": ["Our DFT code projects the states on free atoms' orbitals, made orthogonal by Löwdin's method, and our own script averages over energy, so counts and shares are approximate.", "A shell's centre is the mean energy of the middle 80% of its filled states, over all its element's atoms, and its marks are the means around their 10% and 90% points. Its count includes its share of the bonds, so a formally empty shell has one too.", "Energies are from the valence-band top, and states are counted down to −12 eV. A shell may have gaps between its marks, so its centre is a mean and needn't be a level. Weight in a distant band can pull a mark far out, and the centre too.", "The shares of the highest filled and the lowest empty state are means over any states that are degenerate with them. Those within 0.3 eV can differ, since a flatter band nearby can outweigh that state.", "The rest of the states lies in shells that aren't named, such as most elements' outer s, or in no orbital, as between the atoms.", "The remaining notes are on the crystal's structure and ground state.", "In a crystal of molecules, the gap in r²SCAN+rVV10 was typically 35 to 45% narrower than by G₀W₀ in our tests."], "caution": "Some of these results are doubtful; see the notes after them.", "values": {"filled_shells": {"C 2p": {"electrons_per_atom": 2.6, "centre_eV": -5.53, "lower_mark_eV": -9.7, "upper_mark_eV": -1.6}, "H 1s": {"electrons_per_atom": 0.6, "centre_eV": -6.56, "lower_mark_eV": -10.3, "upper_mark_eV": -3.4}, "O 2p": {"electrons_per_atom": 4.5, "centre_eV": -4.49, "lower_mark_eV": -8.6, "upper_mark_eV": -1.5}, "N 2p": {"electrons_per_atom": 3.7, "centre_eV": -5.09, "lower_mark_eV": -9.7, "upper_mark_eV": -1.7}}, "shares_within_0.3_eV_of_the_valence_band_top_percent": {"C 2p": 60, "O 2p": 36, "H 1s": 2, "the rest": 2}, "shares_within_0.3_eV_of_the_conduction_band_bottom_percent": {"C 2p": 74, "N 2p": 14, "O 2p": 7, "H 1s": 1, "the rest": 5}, "shares_of_the_highest_filled_state_percent": {"C 2p": 64, "O 2p": 33, "H 1s": 2, "the rest": 2}, "shares_of_the_lowest_empty_state_percent": {"C 2p": 72, "N 2p": 16, "O 2p": 7, "the rest": 4}}, "structure": {"cell": {"a": 4.748, "b": 7.853, "c": 17.495, "alpha": 80.12, "beta": 86.32, "gamma": 77.35}, "sites": [["C", "2i", 0.0012, 0.2283, 0.1738], ["C", "2i", 0.0097, 0.102, 0.2422], ["C", "2i", 0.0242, 0.3231, 0.4366], ["C", "2i", 0.0416, 0.7778, 0.4866], ["C", "2i", 0.0993, 0.4325, 0.6659], ["C", "2i", 0.1493, 0.4978, 0.2939], ["C", "2i", 0.1658, 0.5223, 0.5941], ["C", "2i", 0.2186, 0.2044, 0.1176], ["C", "2i", 0.2332, 0.9527, 0.2517], ["C", "2i", 0.2565, 0.5072, 0.8994], ["C", "2i", 0.2691, 0.2641, 0.3923], ["C", "2i", 0.3212, 0.9672, 0.93], ["C", "2i", 0.4437, 0.054, 0.1281], ["C", "2i", 0.4474, 0.9282, 0.1949], ["H", "2i", 0.0436, 0.8838, 0.0453], ["H", "2i", 0.0722, 0.4429, 0.9092], ["H", "2i", 0.1488, 0.0499, 0.6051], ["H", "2i", 0.2069, 0.5636, 0.2371], ["H", "2i", 0.2191, 0.2995, 0.065], ["H", "2i", 0.2381, 0.309, 0.6903], ["H", "2i", 0.237, 0.8589, 0.3052], ["H", "2i", 0.2787, 0.5715, 0.9488], ["H", "2i", 0.3559, 0.772, 0.7104], ["H", "2i", 0.3601, 0.4721, 0.5617], ["H", "2i", 0.3857, 0.1442, 0.5398], ["H", "2i", 0.3777, 0.1871, 0.7984], ["H", "2i", 0.4206, 0.1427, 0.4133], ["H", "2i", 0.4506, 0.4076, 0.8917], ["O", "2i", 0.121, 0.1123, 0.9144], ["O", "2i", 0.1896, 0.8778, 0.7008], ["O", "2i", 0.2275, 0.6325, 0.8295], ["O", "2i", 0.2941, 0.7663, 0.4615], ["O", "2i", 0.3101, 0.8553, 0.989], ["N", "2i", 0.1843, 0.1196, 0.5521], ["N", "2i", 0.3303, 0.3477, 0.3224]], "relaxed_in": "r²SCAN+rVV10", "starting_structure": "a measured one from the Crystallography Open Database"}, "ground_state": {"method": "r²SCAN+rVV10", "program": "our DFT code", "energy_above_hull_meV_per_atom": 197, "magnetic_order": "none"}, "notes_on_the_results": {"notes": ["What a shell has below the lowest energy that is counted, as in the 2s bands of N, O and F, is left out, so its count can be short. That limit may run through a band here, so the marks and centres of H 1s may depend on it.", "The remaining notes are on the crystal's structure and ground state.", "Its volume ends 6% smaller than in the measured structure from which it began. The calculation leaves out thermal and zero-point expansion."]}, "run_times": {"this_property": ["Our DFT code, r²SCAN+rVV10 single point with density of states (70 atoms, 72 k-points, 384-point k-mesh for the density of states): 7.5 min on 16 vCPUs (Intel Xeon)."]}}